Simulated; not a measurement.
{"title": "Infrared bands before and after a step. Cl* + H* → HCl(g), at the two atoms of one dimer (Si–Cl and Si–H) on Si₀.₇₅Ge₀.₂₅(001)-2×1", "sort": "recombinative desorption", "process": "epitaxy on Si₀.₇₅Ge₀.₂₅ from the vapour, or its doping, pretreatment or contamination", "equation": "Cl* + H* → HCl(g)", "surface": "Si₀.₇₅Ge₀.₂₅(001)-2×1: rows of dimers, eight to a cell. It is clean but for the reacting site. The site is the two atoms of one dimer (Si and Si), of which the first bears Cl and the second H. In the equation, * marks a group on the surface.", "series": [{"series": "recombinative desorption, as the crystal changes (reaction: Cl* + H* → HCl(g); face: (001)-2×1; cover of the other sites: none; site: the two atoms of one dimer)", "what_changes": "the crystal", "here": "Si₀.₇₅Ge₀.₂₅, at the two atoms of one dimer (Si–Cl and Si–H)"}, {"series": "recombinative desorption, as the strain changes (reaction: Cl* + H* → HCl(g); crystal: Si₀.₇₅Ge₀.₂₅; face: (001)-2×1; cover of the other sites: none; at the two atoms of one dimer (Si–Cl and Si–H))", "what_changes": "the strain", "here": "none"}, {"series": "recombinative desorption, as the reaction changes (crystal: Si₀.₇₅Ge₀.₂₅; face: (001)-2×1; cover of the other sites: none; site: the two atoms of one dimer)", "what_changes": "the reaction", "here": "Cl* + H* → HCl(g), at the two atoms of one dimer (Si–Cl and Si–H)"}, {"series": "recombinative desorption, as the cover of the other sites changes (reaction: Cl* + H* → HCl(g); crystal: Si₀.₇₅Ge₀.₂₅; face: (001)-2×1; at the two atoms of one dimer (Si–Cl and Si–H))", "what_changes": "the cover of the other sites", "here": "none"}, {"series": "recombinative desorption, as the site changes (reaction: Cl* + H* → HCl(g); crystal: Si₀.₇₅Ge₀.₂₅; face: (001)-2×1; cover of the other sites: none)", "what_changes": "the site", "here": "at the two atoms of one dimer (Si–Cl and Si–H)"}], "method": {"structures": "The slab has 7 atomic layers, and was built at the weighted mean of the r²SCAN+rVV10 lattice constants of Si and Ge. Its atoms are in one fixed random arrangement, apart from the site's, and other arrangements would give other values. Its lowest two layers are held, as is the underside's ending of H. The top's reconstruction and cover were chosen, and weren't tested against others. A learned potential (or in a few steps a rule) proposed the step's product, and r²SCAN+rVV10 in our DFT code relaxed it and the surface before the step. Lower forms may exist. The periodic cell is 15.53 by 15.53 Å at 90°, with about 10 Å of vacuum along z. For this record each method relaxed all but the 64 held atoms again, in that same cell, by our quasi-Newton optimiser on VASP's forces, to 0.015 eV/Å unless a doubt says otherwise.", "dft": "Plane-wave PAW DFT in VASP 6.6.1, with a cutoff of 520 eV, the single k-point (0.25, 0.25), Gaussian smearing of 0.02 eV, a dipole correction, and no spin unless a note says so. The slab's Ge has no semicore shells, but for some or all of the atoms that move. A value is r²SCAN+rVV10's unless it names another method.", "vibrations": "Each method's force constants are from central differences of its forces, at ±0.03 Å, or ±0.015 Å for an H on C, N, O, F or another H. Only the atoms whose positions are listed move: the added and the reacting groups, some other groups whose bond to H the step stretches, shortens or turns, and some of the atoms that hold them. The others are held in place, and atoms that a translation of the slab relates share their constants.", "bands": "A band gathers nearby modes with one assignment, and gives their summed intensity and their mean wavenumber, weighted by the intensities of r²SCAN+rVV10's modes. Another method's modes, and those with every moving H replaced by D, are matched by overlap, and left out where that is poor. Modes under 300 cm⁻¹ aren't given, nor the slab's own, nor most that are dark because like groups move out of phase. A band's coupling is the kinetic energy that the held neighbours would have as free masses, as a share of its own. It's stated from 4%, where the band is less sure, and the band is left out from 8%, or from 30% for a ligand's own motion. Some that are given still lie among the slab's own phonons, and would mix with them.", "assignments": "Our code makes the assignments, by each bond's share of the potential energy and the bends' kinetic energies. Shares are rough for bends, and for bonds in a ring or a bridge, so a name with a share under half is unsure too. “On” lists a group's bonded neighbours, and a dash says nothing of a bond's order. A force constant is the Cartesian one between the bond's two atoms, along the bond, and not a valence one.", "intensities": "An intensity is the usual double-harmonic one, per mole of cells, for only the named directions of the field. The normal one is from the slope of the whole cell's dipole, so it includes the slab's screening, and is that for a field in the vacuum. That slope is found from the forces in fields of ±0.1 V/Å. The in-plane one sums both directions, from PBEsol's Born charges by perturbation theory, with no dipole correction. These are rough on so few k-points, and what their sum misses zero by is taken off the slab's own heavy atoms. ", "anharmonicity": "“With anharmonicity” is an estimate for stretches of H, which takes each bond as a Morse oscillator whose exponent is from DFT's forces at ±0.06 Å, with one exponent for all of a carbon's H. It's rough for hydrogen-bonded groups."}, "known_errors": ["Against 31 measured bands of groups on semiconductors, r²SCAN+rVV10's wavenumbers (with anharmonicity for stretches of H, and otherwise harmonic) are a median 0.6% off, or 12 cm⁻¹, with 12 too high. 30 are within 6%, and the worst is 7% off. Of 23 differences of 20 cm⁻¹ or more between like bands, 23 have the right sign, and their median error is 30%. That passed our marks, which were a median of 2.5%, nine in ten within 6%, four signs in five, and differences to 50%.", "Intensities weren't checked on surfaces. In 21 measured bands of 8 small gases, r²SCAN+rVV10's are a median 18% off, and lie between 0.7 and 1.6 times the measured ones, which are themselves unsure by 10 to 20%.", "On 10 structures, letting one more shell of atoms move moved the bands above 1200 cm⁻¹ by a median of under 0.1% (at most 0.9%), and moved or split the lower ones by a median 0.7% (at most 7.4%). The former's intensities of over 10 km/mol changed by a median of under 1% (at most 87%).", "On 10 structures, a cutoff of 800 eV with finer grids (or on a metal a finer k-mesh and semicore shells) moved the bands above 1200 cm⁻¹ by a median 0.4% (at most 0.9%), and moved or split the lower ones by a median 0.2% (at most 2.1%). The former's intensities of over 10 km/mol changed by a median 3% (at most 25%).", "Wavenumbers are unscaled, and are for this one structure at rest, with its periodic images moving in phase. Overtones, Fermi resonances, line widths, temperature, other conformers and sites, and coupling to groups that are held are all left out."], "before_the_step": {"moving_atoms": "Si₂HCl", "modes_given": "4 of 12", "bands": [{"assignment": "Si–H stretch of SiH on three Si", "at": "Si12", "modes": 1, "harmonic_per_cm": {"r²SCAN+rVV10": 2174, "rev-vdW-DF2": 2096, "PBEsol": 2107}, "with_anharmonicity_per_cm": 2094, "harmonic_with_D_per_cm": 1564, "normal_intensity_km_per_mol": {"r²SCAN+rVV10": 12, "rev-vdW-DF2": 12, "PBEsol": 9.0}, "in_plane_intensity_km_per_mol": {"PBEsol": 17}, "bond_Å": {"r²SCAN+rVV10": 1.49, "rev-vdW-DF2": 1.503, "PBEsol": 1.504}, "force_constant_eV_per_Å2": 16.4}, {"assignment": "bend of SiH on three Si", "at": "Si12", "modes": 2, "harmonic_per_cm": {"r²SCAN+rVV10": 622, "rev-vdW-DF2": 595, "PBEsol": 588}, "range_per_cm": [604, 624], "harmonic_with_D_per_cm": 457, "normal_intensity_km_per_mol": {"r²SCAN+rVV10": 0.7, "rev-vdW-DF2": 0.6, "PBEsol": 1.6}, "in_plane_intensity_km_per_mol": {"PBEsol": 820}}, {"assignment": "Si–Cl stretch of Cl on Si", "at": "Cl146", "modes": 1, "harmonic_per_cm": {"r²SCAN+rVV10": 521, "rev-vdW-DF2": 492, "PBEsol": 507}, "harmonic_with_D_per_cm": 533, "normal_intensity_km_per_mol": {"r²SCAN+rVV10": 24, "rev-vdW-DF2": 22, "PBEsol": 22}, "in_plane_intensity_km_per_mol": {"PBEsol": 47}, "bond_Å": {"r²SCAN+rVV10": 2.077, "rev-vdW-DF2": 2.1, "PBEsol": 2.085}, "force_constant_eV_per_Å2": 13.5}], "agreement": "rev-vdW-DF2's wavenumbers lie a mean 4.5% below r²SCAN+rVV10's, and it agrees on the order of 1 of 1 pair of bands 20 to 200 cm⁻¹ apart. PBEsol's wavenumbers lie a mean 3.7% below r²SCAN+rVV10's, and it agrees on the order of 1 of 1 pair of bands 20 to 200 cm⁻¹ apart.", "positions_Å": "Si11 8.49 7.83 13.82; Si12 10.89 7.77 13.83; H145 11.45 7.78 15.22; Cl146 7.79 7.85 15.78"}, "difference_spectrum": {"about": "r²SCAN+rVV10's harmonic spectrum of the moving groups alone, after the step less before, for a field along the normal, with Gaussian lines 20 cm⁻¹ wide at half height. These are its largest peaks above 950 cm⁻¹ that come from the bands given, each as the km/mol of one line of the same height. A band that only shifts makes a loss beside a gain, though one of the two can be too low or too weak to be listed. Gases aren't included. Nor are any groups that were held, whose intensities can change by as much or more, as an adsorbate screens or turns them.", "peaks": [{"per_cm": 2174, "loss": 12, "mostly": "Si–H stretch of SiH on three Si"}]}, "notes": ["No bands were calculated after the step, where the reacting site has only bare atoms."], "run_times": ["r²SCAN+rVV10 relaxation in VASP, after a rough warm-up in PBEsol (146 atoms): 821 s on 32 vCPUs (AMD EPYC).", "r²SCAN+rVV10 force constants and dipole derivatives by finite differences in VASP, after a rough warm-up in PBEsol (146 atoms): 9,911 s on 32 vCPUs (AMD EPYC).", "r²SCAN+rVV10 forces in two fields along the normal in VASP, after a rough warm-up in PBEsol (146 atoms): 957 s on 32 vCPUs (AMD EPYC).", "rev-vdW-DF2 relaxation in VASP, after a rough warm-up in PBEsol (146 atoms): 1,340 s on 16 vCPUs (Intel Xeon).", "rev-vdW-DF2 force constants and dipole derivatives by finite differences in VASP, after a rough warm-up in PBEsol (146 atoms): 16,446 s on 16 vCPUs (AMD EPYC).", "rev-vdW-DF2 forces in two fields along the normal in VASP, after a rough warm-up in PBEsol (146 atoms): 1,253 s on 16 vCPUs (AMD EPYC).", "PBEsol relaxation in VASP, after a rough warm-up in PBEsol (146 atoms): 748 s on 16 vCPUs (AMD EPYC).", "PBEsol force constants and dipole derivatives by finite differences in VASP, after a rough warm-up in PBEsol (146 atoms): 4,914 s on 16 vCPUs (AMD EPYC).", "PBEsol Born charges by perturbation theory in VASP, after a rough warm-up in PBEsol (146 atoms): 2,300 s on 16 vCPUs (AMD EPYC).", "PBEsol forces in two fields along the normal in VASP, after a rough warm-up in PBEsol (146 atoms): 891 s on 16 vCPUs (AMD EPYC)."]}